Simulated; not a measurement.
{"material": "amorphous La₁O₁.₂₉N₀.₁₄ on InGaAs₂", "family": "amorphous insulators on silicon, germanium and other cubic channels", "design": {"channel": "InGaAs2", "host": "La", "guest": null, "share": 0.3, "nitrogen": 0.1}, "what": "one periodic stack of amorphous La₁O₁.₂₉N₀.₁₄ and InGaAs₂(001), with two interfaces", "formula": "Ga24In24La52As40N8O78", "method": "A stack is periodic, with two abrupt interfaces on InGaAs₂(001), and has no native oxide, interlayer, hydrogen or fixed charge. Both of the channel's faces end in Ga and In. The insulator has just enough extra anions to take the electrons of the faces' cut bonds. The channel is an unstrained, ordered cell of eight atoms, and not a random alloy. The insulator was melted and quenched between the faces by the learned potential PET-MAD, with every mass set to 25 u, under restraints that keep the channel whole, its back bonds free of anions, the anions apart and the film unpolarised. Then r²SCAN relaxed it for up to about eight steps at one k-point, with the channel's inner planes held, and lined up the two sides by the potentials at their atoms. The insulator's edges are medians over 6 cells of the glass alone, which PET-MAD quenched and r²SCAN relaxed. They are from PBE0 with 1/ε∞ of exact exchange, in one snapshot of PET-MAD's zero-point and 300 K vibrations. The channel's edges are HSE06's at r²SCAN's lattice, with the valence edge raised as spin–orbit coupling raises r²SCAN's. The code is our DFT code, but for the channel's lattice and spin–orbit shift and the glass's ε∞, which are VASP's.", "check_against_measurements": {"summary": "This method failed its check, against internal photoemission from one group on 12 channels and photoemission from seven groups on silicon. Between channels, a change in the insulator's conduction edge over the channel's valence edge was 0.68 eV off (root mean square), where 0.5 was allowed and predicting no change gives 0.70. A change of insulator was 0.69 eV off for electrons, against 0.64, and 0.87 for holes, against 0.92. Without silica, both were about twice as far off as predicting no change. Against internal photoemission, the conduction edges of insulators other than silica lay 0.5 eV too low on silicon, on average, and 0.5 eV too high on germanium. Barriers for holes were 0.7 eV too high on average, and Al₂O₃'s and HfO₂'s on silicon 0.9 to 2.3 eV too high. Nine of the alloy channels weren't compared, SiGe among them. The channel's gap, which the barrier for electrons subtracts, is unchecked, as are the density, the permittivity and the bonds.", "properties": {}}, "caveats": ["The potential feels no long-range field, and it sets where the ions near the interface end up, and so the interface's dipole. Melting eight pairs again in r²SCAN moved their mean barriers by up to 0.7 eV, and the standard errors leave that out.", "A stack has a gap if r²SCAN gives it over 0.3 eV at its one k-point. The others are averaged in, and the mean is unsound if they are the majority.", "By our own rule, a cell is partly crystallised if its cations' strongest Bragg peak is over half a perfect crystal's. Glassy ones have 0.15 to 0.4 of it, and some lie between.", "The hybrid's gaps of these glasses can miss those of real films by about 2 eV either way. Silica's is 9.9 eV against a measured 8.9 (Afanas'ev and Stesmans, 2000)."], "this_stack": {"electron_barrier_ev": 2.182, "hole_barrier_ev": 1.216, "r2scan_gap_at_one_k_point_ev": 1.447}, "mean_of_all_stacks": {"electron_barrier_ev": 2.419, "hole_barrier_ev": 0.979, "percent_with_a_gap": 90.0}, "partly_crystallised": false, "strongest_bragg_peak_of_the_cations": 0.384, "mean_atom_of_the_channel_faces": {"bonds_to_insulator_anions": 1.938, "bonds_to_insulator_cations": 0.0, "bonds_along_the_face": 0.0, "share_with_under_four_bonds": 0.062}, "largest_force_left_ev_angstrom": 0.066, "quench_ps": 13.8, "structure_from_learned_potential": {"lattice_angstrom": [[11.782, 0.0, 0.0], [0.0, 11.782, 0.0], [0.0, 0.0, 34.416]], "sites_fractional": [["Ga", 0.9903, 0.0193, 0.4395], ["In", 0.2346, 0.214, 0.4329], ["Ga", 0.0274, 0.5044, 0.4256], ["In", 0.2473, 0.7166, 0.4296], ["Ga", 0.5119, 0.012, 0.4333], ["In", 0.7257, 0.2413, 0.4283], ["Ga", 0.5074, 0.4918, 0.4259], ["In", 0.7636, 0.7448, 0.4212], ["As", 0.1222, 0.3593, 0.3874], ["As", 0.3887, 0.1214, 0.3871], ["As", 0.1107, 0.8704, 0.3938], ["As", 0.3912, 0.6192, 0.3841], ["As", 0.617, 0.3739, 0.3819], ["As", 0.883, 0.1293, 0.3887], ["As", 0.614, 0.8726, 0.388], ["As", 0.8989, 0.6181, 0.3831], ["Ga", 0.9975, 0.2469, 0.343], ["In", 0.2451, 0.994, 0.3457], ["Ga", 0.0091, 0.7569, 0.3427], ["In", 0.2492, 0.4953, 0.3428], ["Ga", 0.4956, 0.2479, 0.3417], ["In", 0.7525, 0.002, 0.3438], ["Ga", 0.4999, 0.7495, 0.3418], ["In", 0.7514, 0.4999, 0.3407], ["As", 0.1151, 0.125, 0.2995], ["As", 0.385, 0.375, 0.2995], ["As", 0.1151, 0.625, 0.2995], ["As", 0.385, 0.875, 0.2995], ["As", 0.6151, 0.125, 0.2995], ["As", 0.885, 0.375, 0.2995], ["As", 0.6151, 0.625, 0.2995], ["As", 0.885, 0.875, 0.2995], ["Ga", 0.0, 0.0, 0.2567], ["In", 0.25, 0.25, 0.2567], ["Ga", 0.0, 0.5, 0.2567], ["In", 0.25, 0.75, 0.2567], ["Ga", 0.5, 0.0, 0.2567], ["In", 0.75, 0.25, 0.2567], ["Ga", 0.5, 0.5, 0.2567], ["In", 0.75, 0.75, 0.2567], ["As", 0.1151, 0.375, 0.214], ["As", 0.385, 0.125, 0.214], ["As", 0.1151, 0.875, 0.214], ["As", 0.385, 0.625, 0.214], ["As", 0.6151, 0.375, 0.214], ["As", 0.885, 0.125, 0.214], ["As", 0.6151, 0.875, 0.214], ["As", 0.885, 0.625, 0.214], ["Ga", 0.0, 0.25, 0.1712], ["In", 0.25, 0.0, 0.1712], ["Ga", 0.0, 0.75, 0.1712], ["In", 0.25, 0.5, 0.1712], ["Ga", 0.5, 0.25, 0.1712], ["In", 0.75, 0.0, 0.1712], ["Ga", 0.5, 0.75, 0.1712], ["In", 0.75, 0.5, 0.1712], ["As", 0.1151, 0.125, 0.1284], ["As", 0.385, 0.375, 0.1284], ["As", 0.1151, 0.625, 0.1284], ["As", 0.385, 0.875, 0.1284], ["As", 0.6151, 0.125, 0.1284], ["As", 0.885, 0.375, 0.1284], ["As", 0.6151, 0.625, 0.1284], ["As", 0.885, 0.875, 0.1284], ["Ga", 0.9954, 0.0051, 0.0849], ["In", 0.2567, 0.2442, 0.0844], ["Ga", 0.9928, 0.5047, 0.0857], ["In", 0.2518, 0.7515, 0.0856], ["Ga", 0.4992, 0.0003, 0.0854], ["In", 0.7487, 0.2541, 0.086], ["Ga", 0.5002, 0.5025, 0.0875], ["In", 0.7568, 0.7466, 0.084], ["As", 0.1124, 0.3776, 0.0483], ["As", 0.4013, 0.1303, 0.0373], ["As", 0.1151, 0.8757, 0.0422], ["As", 0.3922, 0.6265, 0.045], ["As", 0.619, 0.388, 0.0428], ["As", 0.8891, 0.1441, 0.0411], ["As", 0.618, 0.8774, 0.0435], ["As", 0.8973, 0.6332, 0.0353], ["Ga", 0.0268, 0.2601, 0.9986], ["In", 0.2396, 0.0158, 0.0038], ["Ga", 0.0653, 0.7293, 0.9929], ["In", 0.2435, 0.5027, 0.0079], ["Ga", 0.4784, 0.3084, 0.9977], ["In", 0.7457, 0.0172, 0.0054], ["Ga", 0.5132, 0.7419, 0.0025], ["In", 0.7314, 0.5296, 0.9976], ["La", 0.2467, 0.51, 0.8594], ["O", 0.3505, 0.6339, 0.8968], ["O", 0.4118, 0.8925, 0.8822], ["O", 0.3935, 0.4421, 0.7331], ["La", 0.2386, 0.4963, 0.6951], ["La", 0.4059, 0.5338, 0.5097], ["O", 0.5218, 0.2137, 0.8047], ["O", 0.0203, 0.1126, 0.7327], ["La", 0.7792, 0.8101, 0.6639], ["O", 0.864, 0.9266, 0.9744], ["La", 0.7368, 0.5896, 0.7652], ["O", 0.4268, 0.8118, 0.9655], ["La", 0.7885, 0.7899, 0.9368], ["O", 0.4336, 0.8171, 0.7914], ["O", 0.8953, 0.1822, 0.8234], ["O", 0.132, 0.2975, 0.8048], ["O", 0.5598, 0.4882, 0.8858], ["O", 0.0535, 0.493, 0.7284], ["O", 0.256, 0.5603, 0.5558], ["N", 0.9147, 0.0144, 0.4871], ["La", 0.2763, 0.9259, 0.5012], ["La", 0.457, 0.5159, 0.9387], ["La", 0.0375, 0.27, 0.6869], ["La", 0.2779, 0.0249, 0.864], ["La", 0.5552, 0.9617, 0.583], ["O", 0.8209, 0.6534, 0.6282], ["O", 0.1668, 0.8504, 0.8573], ["O", 0.3686, 0.8963, 0.5642], ["O", 0.5643, 0.6264, 0.727], ["O", 0.1216, 0.1427, 0.9828], ["O", 0.3817, 0.4266, 0.8169], ["N", 0.042, 0.4728, 0.8731], ["O", 0.9886, 0.787, 0.6737], ["O", 0.0799, 0.8647, 0.7544], ["N", 0.511, 0.0102, 0.7127], ["La", 0.8854, 0.0731, 0.616], ["N", 0.1609, 0.618, 0.9709], ["O", 0.334, 0.379, 0.8992], ["La", 0.7893, 0.0291, 0.8604], ["O", 0.6771, 0.8973, 0.5376], ["La", 0.5578, 0.7861, 0.4935], ["O", 0.5166, 0.7913, 0.6352], ["O", 0.9257, 0.6601, 0.7929], ["O", 0.3353, 0.5239, 0.6377], ["O", 0.0041, 0.7061, 0.541], ["O", 0.3617, 0.169, 0.616], ["La", 0.9917, 0.2695, 0.8767], ["O", 0.6174, 0.6526, 0.9737], ["N", 0.7153, 0.3049, 0.4853], ["O", 0.5314, 0.2536, 0.6723], ["O", 0.2959, 0.6884, 0.7281], ["La", 0.4989, 0.9831, 0.9361], ["O", 0.8997, 0.8773, 0.5973], ["O", 0.8574, 0.6597, 0.8922], ["O", 0.6148, 0.4453, 0.6249], ["O", 0.7096, 0.1024, 0.7583], ["O", 0.614, 0.1179, 0.4522], ["La", 0.7414, 0.5069, 0.8697], ["O", 0.2844, 0.0726, 0.796], ["O", 0.9506, 0.4705, 0.4708], ["La", 0.0613, 0.1003, 0.7941], ["N", 0.3453, 0.3782, 0.9813], ["La", 0.5397, 0.2689, 0.6008], ["O", 0.2697, 0.2237, 0.4923], ["O", 0.6862, 0.3993, 0.74], ["O", 0.517, 0.66, 0.5486], ["La", 0.9192, 0.3633, 0.5912], ["O", 0.13, 0.0806, 0.4545], ["La", 0.237, 0.8023, 0.7897], ["La", 0.4981, 0.3038, 0.8679], ["La", 0.5531, 0.7919, 0.8487], ["O", 0.1021, 0.3974, 0.6386], ["La", 0.2339, 0.9983, 0.6048], ["O", 0.3298, 0.7306, 0.4849], ["N", 0.4519, 0.9584, 0.4795], ["O", 0.787, 0.4675, 0.9433], ["La", 0.366, 0.1444, 0.6834], ["La", 0.0145, 0.7236, 0.6089], ["O", 0.8793, 0.1351, 0.9111], ["La", 0.7409, 0.2621, 0.9413], ["La", 0.4292, 0.8281, 0.6962], ["O", 0.9233, 0.9466, 0.8149], ["O", 0.1319, 0.1423, 0.889], ["O", 0.1851, 0.6197, 0.8041], ["O", 0.4271, 0.4, 0.4599], ["La", 0.6726, 0.592, 0.5908], ["O", 0.5518, 0.3197, 0.9492], ["O", 0.6655, 0.921, 0.8122], ["La", 0.3582, 0.7012, 0.5973], ["La", 0.0808, 0.9576, 0.6932], ["La", 0.7248, 0.274, 0.7931], ["O", 0.0854, 0.3726, 0.5515], ["O", 0.8227, 0.4437, 0.8094], ["La", 0.4337, 0.5918, 0.7748], ["La", 0.2657, 0.2373, 0.9379], ["La", 0.5137, 0.0241, 0.7799], ["O", 0.0355, 0.7912, 0.9438], ["O", 0.8744, 0.2523, 0.649], ["La", 0.9791, 0.773, 0.8489], ["O", 0.1959, 0.7992, 0.6158], ["La", 0.249, 0.3891, 0.5922], ["La", 0.4673, 0.2302, 0.4955], ["O", 0.6738, 0.0629, 0.6248], ["O", 0.2508, 0.9819, 0.9436], ["La", 0.7495, 0.1287, 0.5143], ["O", 0.5676, 0.1428, 0.5495], ["O", 0.1428, 0.5864, 0.4506], ["N", 0.897, 0.1892, 0.5607], ["O", 0.0787, 0.0965, 0.645], ["La", 0.99, 0.5311, 0.9343], ["O", 0.895, 0.9005, 0.8918], ["O", 0.1548, 0.0288, 0.5465], ["O", 0.8325, 0.9816, 0.6904], ["O", 0.7977, 0.4911, 0.554], ["O", 0.5754, 0.5833, 0.4644], ["La", 0.3172, 0.2858, 0.7773], ["La", 0.0205, 0.4716, 0.7994], ["La", 0.0075, 0.6889, 0.7315], ["O", 0.6211, 0.6221, 0.8164], ["La", 0.8135, 0.9324, 0.7607], ["La", 0.2578, 0.7797, 0.926], ["O", 0.436, 0.3683, 0.5511], ["La", 0.0856, 0.5506, 0.5152], ["O", 0.6522, 0.0922, 0.9612], ["O", 0.7625, 0.7368, 0.4805], ["O", 0.6511, 0.8881, 0.901], ["La", 0.6784, 0.1236, 0.6903], ["La", 0.067, 0.1728, 0.5164], ["La", 0.0133, 0.0004, 0.9381], ["La", 0.8726, 0.8509, 0.524], ["O", 0.7069, 0.294, 0.8735], ["O", 0.4083, 0.1402, 0.9005], ["O", 0.0002, 0.3296, 0.9513], ["O", 0.8079, 0.7502, 0.7271], ["O", 0.2837, 0.9601, 0.6778], ["La", 0.7618, 0.4907, 0.4881], ["O", 0.2363, 0.279, 0.7101], ["La", 0.5601, 0.4472, 0.6916]]}, "structure_after_r2scan": {"lattice_angstrom": [[11.782, 0.0, 0.0], [0.0, 11.782, 0.0], [0.0, 0.0, 34.416]], "sites_fractional": [["Ga", 0.9807, 0.0123, 0.437], ["In", 0.2286, 0.2111, 0.4325], ["Ga", 0.0181, 0.5015, 0.4236], ["In", 0.2378, 0.7123, 0.4299], ["Ga", 0.5073, 0.0057, 0.4296], ["In", 0.7183, 0.2372, 0.4271], ["Ga", 0.4934, 0.4846, 0.4241], ["In", 0.7647, 0.752, 0.4219], ["As", 0.1179, 0.3571, 0.3864], ["As", 0.3837, 0.1219, 0.3858], ["As", 0.1062, 0.8668, 0.3926], ["As", 0.3845, 0.6204, 0.3835], ["As", 0.6121, 0.3726, 0.3809], ["As", 0.8797, 0.1309, 0.3873], ["As", 0.6124, 0.8694, 0.3857], ["As", 0.8951, 0.6223, 0.3823], ["Ga", 0.9955, 0.2458, 0.3424], ["In", 0.2426, 0.992, 0.3459], ["Ga", 0.0072, 0.7552, 0.3419], ["In", 0.2464, 0.493, 0.3431], ["Ga", 0.4931, 0.246, 0.3413], ["In", 0.7511, 0.0012, 0.3437], ["Ga", 0.4976, 0.7466, 0.3416], ["In", 0.7498, 0.4994, 0.3414], ["As", 0.1151, 0.125, 0.2995], ["As", 0.385, 0.375, 0.2995], ["As", 0.1151, 0.625, 0.2995], ["As", 0.385, 0.875, 0.2995], ["As", 0.6151, 0.125, 0.2995], ["As", 0.885, 0.375, 0.2995], ["As", 0.6151, 0.625, 0.2995], ["As", 0.885, 0.875, 0.2995], ["Ga", 0.0, 0.0, 0.2567], ["In", 0.25, 0.25, 0.2567], ["Ga", 0.0, 0.5, 0.2567], ["In", 0.25, 0.75, 0.2567], ["Ga", 0.5, 0.0, 0.2567], ["In", 0.75, 0.25, 0.2567], ["Ga", 0.5, 0.5, 0.2567], ["In", 0.75, 0.75, 0.2567], ["As", 0.1151, 0.375, 0.214], ["As", 0.385, 0.125, 0.214], ["As", 0.1151, 0.875, 0.214], ["As", 0.385, 0.625, 0.214], ["As", 0.6151, 0.375, 0.214], ["As", 0.885, 0.125, 0.214], ["As", 0.6151, 0.875, 0.214], ["As", 0.885, 0.625, 0.214], ["Ga", 0.0, 0.25, 0.1712], ["In", 0.25, 0.0, 0.1712], ["Ga", 0.0, 0.75, 0.1712], ["In", 0.25, 0.5, 0.1712], ["Ga", 0.5, 0.25, 0.1712], ["In", 0.75, 0.0, 0.1712], ["Ga", 0.5, 0.75, 0.1712], ["In", 0.75, 0.5, 0.1712], ["As", 0.1151, 0.125, 0.1284], ["As", 0.385, 0.375, 0.1284], ["As", 0.1151, 0.625, 0.1284], ["As", 0.385, 0.875, 0.1284], ["As", 0.6151, 0.125, 0.1284], ["As", 0.885, 0.375, 0.1284], ["As", 0.6151, 0.625, 0.1284], ["As", 0.885, 0.875, 0.1284], ["Ga", 0.9956, 0.0038, 0.0843], ["In", 0.256, 0.2447, 0.0846], ["Ga", 0.991, 0.5054, 0.0854], ["In", 0.2512, 0.7522, 0.0859], ["Ga", 0.4984, 0.0007, 0.0851], ["In", 0.7473, 0.2553, 0.0856], ["Ga", 0.4999, 0.5025, 0.0871], ["In", 0.7566, 0.7464, 0.0835], ["As", 0.1096, 0.3761, 0.0493], ["As", 0.3992, 0.1313, 0.0379], ["As", 0.1136, 0.8721, 0.0421], ["As", 0.3899, 0.6265, 0.0454], ["As", 0.6142, 0.3848, 0.0424], ["As", 0.8873, 0.1428, 0.0411], ["As", 0.6153, 0.8753, 0.0437], ["As", 0.8954, 0.6315, 0.0349], ["Ga", 0.0272, 0.2552, 0.9993], ["In", 0.239, 0.0134, 0.004], ["Ga", 0.0647, 0.7275, 0.9919], ["In", 0.2388, 0.5038, 0.0086], ["Ga", 0.4716, 0.307, 0.9972], ["In", 0.7424, 0.0156, 0.0053], ["Ga", 0.5126, 0.7389, 0.002], ["In", 0.7289, 0.5236, 0.9972], ["La", 0.2361, 0.5185, 0.8582], ["O", 0.3492, 0.6427, 0.8925], ["O", 0.4041, 0.8965, 0.8803], ["O", 0.3824, 0.4355, 0.7301], ["La", 0.2247, 0.4894, 0.6925], ["La", 0.3903, 0.5207, 0.5074], ["O", 0.49, 0.2074, 0.8044], ["O", 0.0005, 0.1069, 0.7309], ["La", 0.7674, 0.7896, 0.6676], ["O", 0.8595, 0.9231, 0.9749], ["La", 0.7312, 0.5747, 0.7648], ["O", 0.4266, 0.8051, 0.9643], ["La", 0.7796, 0.7865, 0.9378], ["O", 0.4255, 0.8021, 0.7928], ["O", 0.8825, 0.1676, 0.8222], ["O", 0.1215, 0.281, 0.8061], ["O", 0.5568, 0.4904, 0.8873], ["O", 0.0477, 0.4922, 0.7306], ["O", 0.2378, 0.5487, 0.5517], ["N", 0.8983, 0.9997, 0.4826], ["La", 0.2657, 0.9336, 0.4982], ["La", 0.4466, 0.5195, 0.9381], ["La", 0.0195, 0.2638, 0.6851], ["La", 0.2693, 0.0312, 0.8646], ["La", 0.5382, 0.9489, 0.5826], ["O", 0.7997, 0.6444, 0.6261], ["O", 0.1565, 0.856, 0.8601], ["O", 0.3517, 0.8981, 0.5614], ["O", 0.5637, 0.6106, 0.7245], ["O", 0.1191, 0.1356, 0.9842], ["O", 0.3597, 0.4339, 0.8139], ["N", 0.0344, 0.4676, 0.8728], ["O", 0.9745, 0.7697, 0.6756], ["O", 0.0737, 0.8721, 0.7549], ["N", 0.4889, 0.9993, 0.7124], ["La", 0.8627, 0.0667, 0.6157], ["N", 0.1582, 0.6151, 0.9693], ["O", 0.3221, 0.3875, 0.8989], ["La", 0.7784, 0.0166, 0.8615], ["O", 0.661, 0.8837, 0.5369], ["La", 0.5407, 0.7774, 0.4916], ["O", 0.4879, 0.7904, 0.6309], ["O", 0.91, 0.6469, 0.7954], ["O", 0.3121, 0.523, 0.6334], ["O", 0.9803, 0.6911, 0.5408], ["O", 0.3386, 0.1678, 0.6147], ["La", 0.9838, 0.262, 0.8737], ["O", 0.6155, 0.6467, 0.9736], ["N", 0.6977, 0.2959, 0.4844], ["O", 0.512, 0.2421, 0.672], ["O", 0.2834, 0.6823, 0.7271], ["La", 0.4887, 0.9828, 0.9352], ["O", 0.8873, 0.8697, 0.5966], ["O", 0.8503, 0.6531, 0.8945], ["O", 0.6006, 0.4291, 0.6237], ["O", 0.6874, 0.091, 0.7592], ["O", 0.6101, 0.1097, 0.4478], ["La", 0.7374, 0.504, 0.8685], ["O", 0.2668, 0.0405, 0.7954], ["O", 0.9356, 0.4618, 0.4667], ["La", 0.0476, 0.0828, 0.7916], ["N", 0.3406, 0.3806, 0.9815], ["La", 0.5258, 0.254, 0.6001], ["O", 0.2634, 0.2039, 0.4915], ["O", 0.6799, 0.3806, 0.7398], ["O", 0.4978, 0.6515, 0.546], ["La", 0.8997, 0.3548, 0.5888], ["O", 0.1175, 0.0792, 0.4513], ["La", 0.2299, 0.8156, 0.7933], ["La", 0.4832, 0.3063, 0.8674], ["La", 0.5395, 0.7774, 0.851], ["O", 0.0913, 0.3919, 0.6383], ["La", 0.2114, 0.9936, 0.6024], ["O", 0.3162, 0.7322, 0.4842], ["N", 0.4427, 0.9533, 0.4747], ["O", 0.7896, 0.4529, 0.9449], ["La", 0.343, 0.1397, 0.6818], ["La", 0.9947, 0.7117, 0.609], ["O", 0.871, 0.1337, 0.9109], ["La", 0.7258, 0.2556, 0.939], ["La", 0.4021, 0.8252, 0.6918], ["O", 0.9089, 0.9292, 0.8149], ["O", 0.1214, 0.1384, 0.891], ["O", 0.1516, 0.6373, 0.8066], ["O", 0.4075, 0.3899, 0.4552], ["La", 0.6508, 0.58, 0.5893], ["O", 0.5415, 0.3188, 0.9485], ["O", 0.6483, 0.9134, 0.8142], ["La", 0.3345, 0.6967, 0.5924], ["La", 0.0564, 0.9506, 0.6913], ["La", 0.711, 0.261, 0.7941], ["O", 0.0685, 0.3625, 0.5493], ["O", 0.8163, 0.4272, 0.8098], ["La", 0.4243, 0.5927, 0.7702], ["La", 0.2504, 0.2459, 0.9385], ["La", 0.4958, 0.013, 0.7808], ["O", 0.0394, 0.7954, 0.944], ["O", 0.8594, 0.2494, 0.6459], ["La", 0.9741, 0.7614, 0.8502], ["O", 0.1745, 0.7942, 0.6119], ["La", 0.2344, 0.3804, 0.5907], ["La", 0.4603, 0.2211, 0.4934], ["O", 0.6484, 0.0683, 0.6227], ["O", 0.257, 0.9816, 0.9442], ["La", 0.7349, 0.1177, 0.5125], ["O", 0.5544, 0.1321, 0.5466], ["O", 0.1325, 0.5815, 0.4496], ["N", 0.8794, 0.1786, 0.5589], ["O", 0.057, 0.0909, 0.6436], ["La", 0.988, 0.5204, 0.9349], ["O", 0.8882, 0.8942, 0.8929], ["O", 0.136, 0.0263, 0.5434], ["O", 0.812, 0.9699, 0.6884], ["O", 0.7771, 0.4838, 0.5518], ["O", 0.559, 0.5729, 0.4633], ["La", 0.3048, 0.2859, 0.776], ["La", 0.0106, 0.4613, 0.8001], ["La", 0.0086, 0.6868, 0.7373], ["O", 0.6195, 0.6128, 0.8162], ["La", 0.7926, 0.9208, 0.7629], ["La", 0.2534, 0.7832, 0.925], ["O", 0.4247, 0.3595, 0.5477], ["La", 0.0669, 0.5413, 0.514], ["O", 0.6444, 0.0867, 0.9616], ["O", 0.749, 0.725, 0.4798], ["O", 0.6417, 0.8808, 0.9015], ["La", 0.6534, 0.1084, 0.6909], ["La", 0.0481, 0.1681, 0.5145], ["La", 0.0073, 0.9996, 0.9374], ["La", 0.857, 0.8412, 0.5248], ["O", 0.6882, 0.2841, 0.8706], ["O", 0.3977, 0.1466, 0.9005], ["O", 0.0228, 0.3251, 0.9511], ["O", 0.7998, 0.7414, 0.7308], ["O", 0.2602, 0.956, 0.6743], ["La", 0.7458, 0.4838, 0.4862], ["O", 0.2178, 0.2737, 0.71], ["La", 0.5545, 0.4311, 0.6915]]}, "definitions": "The barrier for holes is the channel's valence edge less the insulator's, and that for electrons is the insulator's conduction edge less the channel's. By our own rule, the glass's valence edge passes over one filled level for every 20 anions, which in oxides usually puts it 0.2 to 0.7 eV under the highest, and with nitrogen can put it further. Its conduction edge passes over up to as many empty levels that are spread over fewer than ten atoms.", "run_times": ["r²SCAN and HSE06 on the channel's crystal in our DFT code (8 atoms): 279 s on 16 vCPUs (AMD EPYC).", "melt, quench and vibrations of the glass with PET-MAD, 6 runs (90 atoms): 1,530 to 3,086 s each on 4 vCPUs (AMD EPYC).", "r²SCAN relaxation of the glass in our DFT code, 6 runs (90 atoms): 169 to 448 s each on 16 vCPUs (AMD EPYC, Intel Xeon).", "levels of the glass in our DFT code, once with HSE06 and twice with dielectric-dependent PBE0, 6 runs (90 atoms): 265 to 980 s each on 16 vCPUs (AMD EPYC, Intel Xeon).", "melt and quench of the insulator on the channel with PET-MAD, 10 runs (226 atoms): 776 to 1,636 s each on 16 vCPUs (AMD EPYC).", "r²SCAN relaxation of the stack in our DFT code, 10 runs (226 atoms): 443 to 920 s each on 16 vCPUs (AMD EPYC, Intel Xeon)."]}